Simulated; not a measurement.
{"formula": "Y4Ag3", "space_group": "I4/mmm", "property": "electric field gradients and quadrupole couplings", "method": {"name": "r²SCAN", "program": "dft", "known_error": "In our tests on 74 crystals, none a known magnet or with a U, 83 quadrupole couplings lay typically 10% from the measured ones, but small ones can be far off, and in four salts with nearly degenerate d orbitals Fe's Mössbauer splittings were mostly 1.6 to 3 times too large."}, "notes": ["The gradients are for atoms at rest. Vzz is the tensor's principal value of largest size. A site's number counts its element's sites in the structure's order.", "The gradients are those of the magnetic state, whose order, uneven filling of the orbitals or slight distortion can give a site a gradient or an asymmetry that the structure's symmetry forbids. Where it makes a site's atoms differ, the largest is given.", "The remaining notes are on the crystal's structure and ground state.", "r²SCAN can give a metal moments that are too large, or that the real one lacks, and can choose the wrong order."], "caution": "Some of these results are doubtful; see the notes after them.", "structure": {"cell": {"a": 3.684, "c": 26.304}, "sites": [["Y", "4e", 0, 0, 0.1613], ["Y", "4e", 0, 0, 0.4318], ["Ag", "2a", 0, 0, 0], ["Ag", "4e", 0, 0, 0.278]], "relaxed_in": "r²SCAN", "starting_structure": "a calculated one from the Alexandria database"}, "values": {"sites": {"Y1": {"Vzz_1e21_V_per_m2": 2.21, "asymmetry": 0.0}, "Y2": {"Vzz_1e21_V_per_m2": 1.59, "asymmetry": 0.0}, "Ag1": {"Vzz_1e21_V_per_m2": -3.4, "asymmetry": 0.0, "Vzz_axis": "along c"}, "Ag2": {"Vzz_1e21_V_per_m2": -2.74, "asymmetry": 0.0, "Vzz_axis": "along c (towards a neighbouring Y)"}}}, "ground_state": {"method": "r²SCAN", "program": "dft", "energy_above_hull_meV_per_atom": 70, "magnetic_order": "ferromagnetic", "kind_of_order_is_decided_in_this_method": false}, "notes_on_the_results": {"notes": ["By Löwdin's projections, Ag1's d orbitals hold 9.75 electrons, and dxy + dx²−y² − (dxz + dyz)/2 − dz² is 0.00, with z along the axis of Vzz; Ag2's d orbitals hold 9.77 electrons, and dxy + dx²−y² − (dxz + dyz)/2 − dz² is +0.01, with z along the axis of Vzz. These counts move charge from anions to cations, so they compare only between sites with like neighbours, and to about 0.03 electron. A positive imbalance makes Vzz more positive, but uneven p orbitals, which aren't counted, often outweigh it.", "At Y1 and Y2, a coarser mesh of k-points may change the gradient by up to a quarter, or by 0.04 × 10²¹ V/m² where it is small.", "The remaining notes are on the crystal's structure and ground state.", "The magnetic order is undecided, since the lowest states are too close to rank with confidence."]}, "run_times": {"this_property": ["r²SCAN single point with electric field gradients, 2 runs (7 atoms, spin-polarised): 29 s (1,152 k-points) and 42 s (2,304 k-points) on 16 vCPUs (AMD EPYC).", "r²SCAN single point (7 atoms, 484 k-points, spin-polarised): 74 s on 4 vCPUs (AMD EPYC).", "Together these used 24 vCPU-minutes."]}}